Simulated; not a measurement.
{"material": "amorphous Sb₂₃Se₃₉Te₃₈", "nominal_atomic_percent": {"Sb": 23.0, "Se": 39.0, "Te": 38.0}, "how_its_cells_were_made": "A learned potential (a NEP) cooled 6 melts of about 100 atoms (starting temperature 1200 K) at 0.7 K/ps, under 0.3 GPa, and another, PET-MAD, annealed them. VASP, in r²SCAN+rVV10 without spin, then relaxed each glass's atoms and volume at 0 K. The melts were cooled under a load, which was chosen to bring six trial glasses near their measured densities. So fast a quench leaves more disorder than a real glass has, and the composition may really crystallise or unmix.", "cell": "Number 1 of 6. One cell's values scatter about the glass's.", "atoms_in_the_cell": {"Sb": 22, "Se": 38, "Te": 37}, "structure": {"method": "A learned potential's quench, last relaxed in r²SCAN+rVV10 by our DFT code.", "cubic_cell_side_angstrom": 14.644, "positions_angstrom": {"Sb": [[11.24, 0.77, 13.12], [7.99, 10.88, 2.38], [11.47, 10.18, 5.33], [8.47, 13.38, 7.52], [9.5, 1.99, 5.1], [4.79, 2.75, 13.65], [12.02, 1.2, 7.94], [2.03, 7.25, 5.7], [11.96, 11.27, 1.39], [13.72, 11.53, 12.32], [1.85, 7.02, 9.57], [9.46, 14.6, 1.86], [11.64, 11.92, 8.85], [8.59, 10.35, 10.85], [14.25, 4.62, 7.19], [10.53, 7.67, 1.62], [0.05, 3.96, 11.84], [4.34, 10.74, 3.85], [1.0, 12.96, 9.41], [7.98, 13.64, 13.09], [2.29, 2.13, 9.23], [7.42, 8.27, 13.98]], "Se": [[2.66, 3.72, 11.27], [11.55, 1.5, 3.41], [7.2, 13.33, 0.9], [7.78, 0.61, 3.71], [5.29, 0.29, 12.7], [7.07, 4.05, 13.11], [13.28, 13.7, 10.2], [10.17, 12.08, 3.29], [0.81, 8.54, 7.69], [5.33, 8.89, 2.22], [2.22, 5.08, 7.87], [9.32, 10.93, 7.35], [13.04, 0.96, 0.33], [13.67, 13.34, 2.44], [2.29, 0.04, 10.89], [6.11, 2.63, 1.27], [5.13, 2.23, 6.54], [10.01, 9.71, 0.08], [1.33, 11.03, 11.12], [13.39, 11.81, 6.28], [14.32, 6.43, 10.91], [6.22, 6.35, 7.58], [14.39, 2.62, 9.52], [11.5, 3.44, 6.75], [1.76, 8.77, 3.49], [6.63, 11.91, 4.34], [8.55, 6.25, 0.64], [12.97, 9.51, 3.16], [8.51, 7.85, 11.7], [9.24, 1.73, 14.43], [6.9, 9.83, 8.89], [14.31, 6.16, 4.96], [10.7, 14.37, 6.17], [9.72, 13.51, 9.82], [10.64, 12.89, 13.51], [0.42, 2.78, 5.54], [12.03, 7.87, 6.65], [6.84, 11.29, 12.52]], "Te": [[14.25, 9.54, 14.35], [4.18, 13.44, 6.88], [2.84, 8.25, 13.34], [12.12, 9.83, 10.73], [10.53, 5.12, 13.01], [2.05, 1.56, 0.38], [7.59, 4.37, 10.61], [8.45, 4.42, 3.86], [4.62, 4.12, 4.86], [7.51, 2.28, 7.47], [1.35, 11.61, 0.8], [0.48, 5.13, 2.37], [10.39, 7.68, 8.57], [4.17, 2.24, 2.89], [2.77, 11.03, 7.25], [5.26, 6.32, 10.01], [6.08, 0.98, 10.26], [14.61, 0.57, 6.7], [8.91, 8.52, 4.12], [5.75, 13.05, 9.28], [3.8, 10.56, 14.51], [4.66, 9.2, 6.24], [6.46, 7.23, 3.9], [11.92, 3.62, 1.89], [10.99, 5.39, 3.89], [0.27, 11.78, 4.0], [11.6, 4.38, 10.52], [8.67, 5.6, 7.71], [1.77, 4.38, 14.55], [0.27, 0.6, 13.04], [4.87, 9.09, 10.22], [5.04, 6.49, 13.55], [3.59, 13.56, 1.87], [2.81, 6.71, 2.41], [12.66, 6.02, 14.45], [2.18, 14.02, 4.22], [9.67, 2.39, 10.33]]}}, "density": {"method": "The volume that VASP's r²SCAN+rVV10 gave after the learned potential's quench.", "known_error": "It was about 4% under the measured density in 32 chalcogenide glasses and films.", "g_per_cm3": 5.5}, "thermal_conductivity": {"method": "Calculated by the harmonic theory of Allen and Feldman, in r²SCAN+rVV10 without spin, by our plane-wave PAW DFT code. That relaxed the cell's atoms again at its volume, to 0.003 eV/Å, and found its force constants by perturbation theory, at 300 eV and Γ. They were interpolated to 4×4×4 wavevectors. The long-ranged forces of the Born charges are left out in this cell, where the filled and empty levels at that k-point, which may be a defect's, lie within 0.5 eV, and the levels there are smeared by 0.05 eV. A mode's diffusivity sums its couplings to the others by the heat flux, and we gave that sum's delta function a Gaussian's standard deviation of 0.3 meV, which is four spacings of the lower half of the modes. The modes have Bose–Einstein statistics, and the structure is frozen at every temperature. Anharmonicity, the long free paths of sound waves, any electrons' heat and a film's interfaces are left out.", "known_error": "It usually reads low, and it failed its check on changes. For about 35 chalcogenide glasses and films at room temperature, it gave a median of about 0.75 of the measured value, and 0.6 to 1.15 for eight in ten. Most bulk selenides read about 0.7, as did Ge₂Sb₂Te₅, the best-measured film, while one laboratory's films and two Te-rich glasses mostly read high. It followed the changes among bulk Ge–Ga–Se glasses, but among like tellurides it did worse than assuming none. Other temperatures are unchecked, and many such glasses soften or crystallise below 600 K.", "cautions": ["Some of these results are doubtful; see the notes after them."], "at_300_k_w_per_m_k": 0.167, "along_x_y_and_z_at_300_k_w_per_m_k": [0.157, 0.177, 0.166], "by_temperature_w_per_m_k": {"100 K": 0.155, "150 K": 0.162, "200 K": 0.165, "250 K": 0.166, "300 K": 0.167, "400 K": 0.167, "500 K": 0.168, "600 K": 0.168}, "notes_on_the_results": {"cautions": ["In this cell, halving or doubling the Gaussian changes the value at 300 K by 15%.", "In this cell, halving or doubling the Gaussian changes the value at 100 K by 16%."]}}, "run_times": ["r²SCAN+rVV10 relaxation, perturbation theory and Allen–Feldman sums in our DFT code (97 atoms): 1,186 s on 16 vCPUs (AMD EPYC)."]}